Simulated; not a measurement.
{"formula": "TiAl14", "space_group": "P4_2/mnm", "property": "electric field gradients and quadrupole couplings", "method": {"name": "r²SCAN", "program": "dft", "known_error": "In our tests on 74 crystals, 83 quadrupole couplings of various elements lay typically 10% from the measured ones, and within 25% four times in five, though small ones can be far off."}, "notes": ["The gradients are for atoms at rest. Vzz is the tensor's principal value of largest size. A coupling is the size of eQVzz/h, for the isotope's tabulated quadrupole moment Q (Stone, IAEA, INDC(NDS)-0833, 2021). A site's number counts its element's sites in the structure's order."], "caution": "Some of these results are doubtful; see the notes after them.", "structure": {"cell": {"a": 9.664, "c": 5.226}, "sites": [["Ti", "2a", 0, 0, 0], ["Al", "4f", 0.4035, 0.4035, 0], ["Al", "8i", 0.0737, 0.7327, 0], ["Al", "8i", 0.1303, 0.4583, 0], ["Al", "8j", 0.1745, 0.1745, 0.2498]], "relaxed_in": "r²SCAN", "starting_structure": "a calculated one from the Open Quantum Materials Database"}, "values": {"sites": {"Ti": {"Vzz_1e21_V_per_m2": null}, "Al1": {"Vzz_1e21_V_per_m2": -1.04, "asymmetry": 0.3, "Vzz_axis": "along c", "isotope": "27Al", "quadrupole_coupling_size_MHz": 3.68, "highest_NQR_line_MHz": 1.08}, "Al2": {"Vzz_1e21_V_per_m2": -2.04, "asymmetry": 0.37, "Vzz_axis": "at right angles to c", "isotope": "27Al", "quadrupole_coupling_size_MHz": 7.23, "highest_NQR_line_MHz": 2.12}, "Al3": {"Vzz_1e21_V_per_m2": -1.68, "asymmetry": 0.25, "Vzz_axis": "at right angles to c (towards a neighbouring Al)", "isotope": "27Al", "quadrupole_coupling_size_MHz": 5.94, "highest_NQR_line_MHz": 1.76}, "Al4": {"Vzz_1e21_V_per_m2": -2.5, "asymmetry": 0.37, "Vzz_axis": "at 39° to its shortest bond (to Al)", "isotope": "27Al", "quadrupole_coupling_size_MHz": 8.85, "highest_NQR_line_MHz": 2.59}}}, "ground_state": {"method": "r²SCAN", "program": "dft", "energy_above_hull_meV_per_atom": 103, "magnetic_order": "none"}, "notes_on_the_results": {"notes": ["In 10²¹ V/m², Vzz comes out as −0.32 (asymmetry 0.93) at Ti. That isn't given as a value, since it changes much with the k-points.", "By Löwdin's projections, Al2's p orbital along the axis of Vzz holds 0.78 electrons, and the two across it 0.67 each on average; Al3's p orbital along the axis of Vzz holds 0.73 electrons, and the two across it 0.65 each on average; Al4's p orbital along the axis of Vzz holds 0.75 electrons, and the two across it 0.65 each on average. These counts move charge from anions to cations, so they compare only between sites with like neighbours, and to about 0.03 electron. In our tests an imbalance of under 0.2 electron followed the gradient poorly.", "Where the asymmetry is near 1, Vzz's sign and axis say little."]}, "run_times": {"this_property": ["r²SCAN single point with electric field gradients, 2 runs (30 atoms): 4 s (108 k-points) and 17 s (250 k-points) on 16 vCPUs.", "r²SCAN single point (30 atoms, 180 k-points): 19 s on 16 vCPUs (Intel Xeon).", "Together these used 11 vCPU-minutes."]}}